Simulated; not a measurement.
{"formula": "MgZn14Ga", "space_group": "Amm2", "property": "orbital make-up of the electronic states", "method": {"name": "r²SCAN, with Löwdin's projections of the states", "program": "our DFT code", "known_error": "In our tests on 61 crystals, our DFT code and VASP agreed within 0.05 eV on a centre and 1 point on a share nine times in ten, but another choice of orbitals often changes a share by 10 to 60% of itself, and typically moves a centre by 0.1 eV, or by 0.3 for an early metal's d and 0.7 for a metal's p."}, "notes": ["Our DFT code projects the states on free atoms' orbitals, made orthogonal by Löwdin's method, and our own script averages over energy, so counts and shares are approximate.", "A shell's centre is the mean energy of the middle 80% of its filled states, over all its element's atoms, and its marks are the means around their 10% and 90% points. Its count includes its share of the bonds, so a formally empty shell has one too.", "In our tests against measurement (in arXiv:1505.05245 and arXiv:2007.11150), r²SCAN put the d states of Zn and Cd 1.6 to 3.2 eV too high.", "Energies are from the Fermi level, and states are counted down to −17 eV. A shell may have gaps between its marks, so its centre is a mean and needn't be a level. Weight in a distant band can pull a mark far out, and the centre too.", "Densities of states are of both spins, and are converged to about 5%, except beside narrow peaks and in dips. Those at the Fermi level are averaged over about 0.1 eV, so beside a steep edge they take in its tail."], "caution": "Some of these results are doubtful; see the notes after them.", "values": {"filled_shells": {"Zn 3d": {"electrons_per_atom": 10.0, "centre_eV": -7.98, "lower_mark_eV": -8.6, "upper_mark_eV": -7.4}, "Ga 4s": {"electrons_per_atom": 1.7, "centre_eV": -6.79, "lower_mark_eV": -10.0, "upper_mark_eV": -2.1}, "Ga 4p": {"electrons_per_atom": 3.5, "centre_eV": -3.92, "lower_mark_eV": -8.1, "upper_mark_eV": -0.9}}, "states_at_the_fermi_level_per_eV_per_atom": 0.23, "mean_states_per_eV_per_atom_in_ranges_from_the_fermi_level": {"−1.5 to 0 eV": 0.24, "−0.3 to 0 eV": 0.23, "0 to 0.3 eV": 0.22, "0 to 1.5 eV": 0.27}, "shares_at_the_fermi_level_percent": {"Ga 4p": 9, "Ga 4s": 3, "Zn 3d": 2, "the rest": 86}, "states_at_the_fermi_level_per_eV_per_atom_of_its_element": {"Zn 3d": 0.006, "Ga 4s": 0.1, "Ga 4p": 0.34}}, "structure": {"cell": {"a": 9.731, "b": 5.303, "c": 9.24}, "sites": [["Mg", "2a", 0, 0, 0], ["Zn", "2b", 0.5, 0, 0.0069], ["Zn", "2b", 0.5, 0, 0.5074], ["Zn", "4c", 0.2533, 0, 0.1745], ["Zn", "4c", 0.2532, 0, 0.6751], ["Zn", "4d", 0, 0.2484, 0.2505], ["Zn", "4e", 0.5, 0.2497, 0.7553], ["Zn", "8f", 0.2622, 0.2505, 0.9238], ["Ga", "2a", 0, 0, 0.4971]], "relaxed_in": "r²SCAN", "starting_structure": "a calculated one from the Alexandria database"}, "ground_state": {"method": "r²SCAN", "program": "our DFT code", "energy_above_hull_meV_per_atom": 50, "magnetic_order": "none"}, "notes_on_the_results": {"notes": ["Within 1.5 eV of the Fermi level the density of states, per eV and atom and averaged over about 0.1 eV, is highest (0.35) at +1.45 eV. Within 1.5 eV of the Fermi level it is lowest (0.21) at −0.90 eV.", "The rest of the states lies in shells that aren't named, such as most elements' outer s, or in no orbital, as between the atoms. At the Fermi level it is so large that the named shells are a poor description. Most metals' empty p shells aren't projected on, so their neighbours' counts and shares take in part of that weight."]}, "run_times": {"this_property": ["Our DFT code, r²SCAN single point with density of states (16 atoms, 256 k-points, 1,372-point k-mesh for the density of states): 53 s on 16 vCPUs (AMD EPYC)."]}}